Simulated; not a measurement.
{"formula": "Ag2In2Te3S", "space_group": "C2", "property": "band gap's change with temperature", "method": {"name": "the non-adiabatic theory of Allen, Heine and Cardona, with r²SCAN's electrons and harmonic phonons from displaced atoms in a supercell", "program": "VASP 6.6.1, with our DFT code for the Born charges and the electronic permittivity; UPET 0.3.1 for the learned potentials; phonopy 4.13.0 to test the phonons; and our own scripts for the force constants, the longest polar waves and Fröhlich's estimate", "known_error": "In our tests on tetrahedral group IV, III–V and II–VI semiconductors, 12 slopes near 300 K were typically 12% off measurement, mostly too gentle, and 15 zero-point shifts 40% off (most against the values in Miglio et al., arXiv:2011.12765), mostly too large in size, but other crystals may err far more: in LiH the method missed nearly all of the gap's measured fall from 0 to 300 K."}, "notes": ["Each shift, and each change of the cell, is from the static crystal, whose atoms are at rest. A band edge's shift is positive upward in energy. The edges' wave vectors are the ground state's, and a real or warm crystal may order its valleys otherwise. Excitons, spin–orbit coupling and the phonons' anharmonicity are left out.", "The phonons were calculated in one supercell, of 64 atoms and with one wave vector for its electrons, and interpolated to a mesh of 14×14×14, with a correction for longer polar waves.", "The interpolation has the atoms' dipoles but not their quadrupoles, which overstates the piezoelectric coupling to sound, and can steepen the gap's fall by a few hundredths of a meV/K.", "With Te, spin–orbit coupling can change an edge and its shift.", "The vibrations are calculated without rVV10, in the cell that was relaxed with it.", "The real gap of some compounds of Ag widens with warming. If this is such a crystal, even the slope's sign may be wrong. After our tests, and with our DFT code, this method gave PbTe +0.03 meV/K in all and −0.08 at a fixed lattice, against a measured +0.3 to +0.5 (quoted in arXiv:1809.02643).", "Fröhlich's binding, αħω, is what the field of the polar phonons alone would give a carrier at its band edge, and is only for comparison. Its mass is the square of the mean of √m over directions and over the edge's bands, a polar phonon's energy from the edge.", "The remaining notes are on the crystal's structure and ground state.", "r²SCAN+rVV10 puts Cu's and Ag's filled d levels too high, so such a compound's gap is typically 0.6 to 1.1 eV too narrow, and can close.", "With spin–orbit coupling a gap in r²SCAN+rVV10 is usually too narrow, so it needn't be nearer the real one than the gap without."], "caution": "Some of these results are doubtful; see the notes after them.", "values": {"slope_at_300_K_meV_per_K": null, "zero_point_shift_meV": null, "shift_at_300_K_meV": null, "change_from_0_to_300_K_meV": null, "band_gap_at_300_K_in_r²SCAN+rVV10_eV": null, "by_vibrations_at_a_fixed_lattice": {"slope_at_300_K_meV_per_K": -0.07, "zero_point_shift_meV": -28, "shift_at_300_K_meV": -36}, "valence_edge_at_a_fixed_lattice": {"at": "Γ", "slope_at_300_K_meV_per_K": -0.03, "zero_point_shift_meV": 13, "shift_at_300_K_meV": -1}, "conduction_edge_at_a_fixed_lattice": {"at": "Γ", "slope_at_300_K_meV_per_K": -0.1, "zero_point_shift_meV": -15, "shift_at_300_K_meV": -37}, "frohlich_coupling": {"hole": 0.4, "electron": 0.2}, "frohlich_binding_meV": {"hole": 9, "electron": 4}, "frohlich_mass_m_e": {"hole": 0.34, "electron": 0.081}, "mean_electronic_permittivity": 9.0, "mean_static_permittivity": 11.9, "mean_polar_phonon_meV": 22, "mean_phonon_meV": 15, "rms_displacement_along_one_axis_pm": {"S": {"0 K": 5.5, "300 K": 13.4}, "Ag": {"0 K": 5.6, "300 K": 18.8}, "In": {"0 K": 4.4, "300 K": 13.4}, "Te": {"0 K": 4.3, "300 K": 13.5}}}, "structure": {"cell": {"a": 13.753, "b": 6.366, "c": 6.272, "beta": 116.12}, "sites": [["Ag", "4c", 0.1113, 0, 0.8247], ["In", "4c", 0.1216, 0.4691, 0.3816], ["Te", "2a", 0, 0.735, 0], ["Te", "4c", 0.248, 0.2225, 0.2353], ["S", "2b", 0, 0.2532, 0.5]], "relaxed_in": "r²SCAN+rVV10", "starting_structure": "a calculated one, made by putting other elements into a structure from the Materials Project or the Crystallography Open Database and relaxing it with the learned potential PET-OMat"}, "ground_state": {"method": "r²SCAN+rVV10", "program": "our DFT code", "energy_above_hull_meV_per_atom": 22, "band_gap_eV": 0.6, "band_gap_with_spin_orbit_eV": 0.49, "magnetic_order": "none"}, "notes_on_the_results": {"notes": ["The thermal expansion is left out, since in the learned potential PET-OMAD, which relaxes the structure in place of DFT, some modes change so steeply with strain that the approximation fails by 300 K, as it does near a soft mode or in a very anharmonic crystal.", "Taken at face value it gives a mean linear coefficient of −1.1 × 10⁻⁶/K.", "Without the expansion there are no totals, and the values at a fixed lattice aren't those of a real crystal.", "Halving that mesh moves the shifts at 0 and 300 K by 9 and 2 meV, and the slope by 0.03 meV/K.", "Ag moves so far that anharmonicity, which is left out, probably matters at 300 K.", "In VASP's runs for the vibrations, the gap between the wave vectors of the ground state's edges is 0.61 eV before any shift."]}, "run_times": {"this_property": ["Our DFT code, r²SCAN single point (8 atoms, 147 k-points): 23 s on 4 vCPUs (AMD EPYC).", "Our DFT code, r²SCAN DFPT permittivity and Born charges with their ground state (8 atoms, 147 k-points, further k-points of its own for the field's response): 88 s on 16 vCPUs (Intel Xeon).", "The learned potential PET-OMAD, relaxation, and quasi-harmonic phonons in supercells (8-atom unit cell): 98 s on 4 vCPUs (AMD EPYC)."]}}